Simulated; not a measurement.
{"formula": "WPt2", "space_group": "Immm", "property": "surface energy and work function", "of": {"face": "(1 1 0)", "termination": "WPt2, with WPt2 at 2.27 Å beneath it as cut"}, "method": {"name": "r²SCAN on a slab", "program": "dft", "known_error": "In our r²SCAN tests, work functions were 0.2 eV too low on average and up to 0.7 (37 faces of 16 crystals), and five elements' mean surface energies within 21% of measurement; compounds' are untested."}, "notes": ["The surface stress is rough: in our test on one face of a metal, it went from 0.8 to 1.9 N/m with the mesh and the thickness.", "The cut breaks 20.0 Pt–Pt (2.77 to 2.81 Å), 20.0 W–Pt (2.77 Å) and 5.0 W–W (2.77 Å) bonds per nm², for the two new faces together.", "The slab is bare and stoichiometric. A learned potential (PET-OMat) chose its cut and starting positions, from which r²SCAN relaxed it. A reconstruction may have been missed, and no other thickness was tried.", "The values leave out spin–orbit coupling."], "structure": {"cell": {"a": 2.773, "b": 3.954, "c": 8.3}, "sites": [["W", "2a", 0, 0, 0], ["Pt", "4i", 0, 0, 0.3369]], "relaxed_in": "r²SCAN", "starting_structure": "a calculated one from the Materials Project", "slab": {"atoms": 21, "thickness_A": 15.9, "surface_cell": {"a": 4.8, "b": 4.8, "gamma": 119.6}}}, "values": {"surface_energy_J_per_m2": 2.21, "work_function_eV": 5.33, "tensile_surface_stress_averaged_over_directions_N_per_m": 4.2, "outer_atoms_move_out_from_slab_middle_A": {"W": -0.11, "Pt": 0.01}}, "ground_state": {"method": "r²SCAN", "program": "dft", "energy_above_hull_meV_per_atom": 0, "magnetic_order": "none"}, "run_times": {"this_property": ["The learned potential PET-OMat, first guess at the structure, which DFT may not use (3 atoms): 7 s on 4 vCPUs (AMD EPYC).", "The learned potential PET-OMat, screening and relaxations of candidate slabs, 3 runs (at most 112 atoms): from 17 s (1 face) to 53 s (13 faces) on 16 vCPUs, summing to 89 s.", "r²SCAN relaxation in a fixed cell, 3 runs (cell with vacuum, 4 steps): from 57 s (12 atoms, 104 k-points) to 86 s (21 atoms, 64 k-points) on 16 vCPUs, summing to 3.5 min.", "r²SCAN single point, 3 runs (cell with vacuum): from 27 s (12 atoms, 280 k-points) to 53 s (21 atoms, 144 k-points) on 16 vCPUs, summing to 1.8 min.", "r²SCAN single point, 3 runs (3 atoms): from 12 s (4,176 k-points) to 45 s (4,560 k-points) on 4 vCPUs (AMD EPYC), summing to 98 s.", "Together these used 1.9 vCPU-hours.", "These runs were for 3 cuts of its faces together."]}}